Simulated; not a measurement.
{"formula": "Ni3OF5", "space_group": "P1", "property": "altermagnetism and spin splitting", "method": {"name": "r²SCAN+U (U = 2.4 eV on Ni)", "program": "dft", "known_error": "Its classing of a given order agreed with a second analysis for all 137 antiferromagnets in our tests, so it is as sure as the calculated order and structure."}, "notes": ["The remaining notes are on the crystal's structure and ground state.", "In our tests on five chlorides and bromides, the gap in r²SCAN with a U was up to 1.5 eV too narrow. We have tested no fluoride, whose gap may be several eV too narrow.", "r²SCAN+U can choose the wrong magnetic order, or give one to a crystal that really has none."], "structure": {"cell": {"a": 5.559, "b": 5.573, "c": 7.249, "alpha": 72.25, "beta": 72.35, "gamma": 72.38}, "sites": [["Ni", "1a", 0, 0, 0], ["Ni", "1a", 0.0077, 0.9973, 0.5068], ["Ni", "1a", 0.322, 0.3189, 0.6711], ["Ni", "1a", 0.3311, 0.3239, 0.1809], ["Ni", "1a", 0.6679, 0.6579, 0.3393], ["Ni", "1a", 0.6783, 0.641, 0.8384], ["O", "1a", 0.2319, 0.2227, 0.4699], ["O", "1a", 0.9715, 0.3483, 0.8366], ["F", "1a", 0.03, 0.6316, 0.1692], ["F", "1a", 0.0984, 0.0926, 0.2069], ["F", "1a", 0.3039, 0.687, 0.5066], ["F", "1a", 0.3725, 0.9487, 0.8391], ["F", "1a", 0.4303, 0.4182, 0.877], ["F", "1a", 0.5683, 0.5534, 0.138], ["F", "1a", 0.6351, 0.0204, 0.1717], ["F", "1a", 0.6954, 0.2948, 0.5115], ["F", "1a", 0.7719, 0.7624, 0.5389], ["F", "1a", 0.9013, 0.8834, 0.8048]], "relaxed_in": "r²SCAN+U (U = 2.4 eV on Ni)", "starting_structure": "a calculated one from the Alexandria database"}, "values": {"is_altermagnet": false, "largest_spin_moment_within_a_sphere_μB": 1.82}, "ground_state": {"method": "r²SCAN+U", "program": "dft", "energy_above_hull_meV_per_atom": 68, "magnetic_order": "antiferromagnetic"}, "notes_on_the_results": {"notes": ["In the calculated order, spins are parallel out to 3.08 Å, and opposed in all of the Ni1–Ni5 pairs at 3.10 Å and in none of the Ni3–Ni5 pairs at 3.11 Å. An element's sites are numbered as they come in the structure. The real crystal's pattern can be another.", "It isn't an altermagnet, since a translation takes one spin's atoms to the other's, which makes the two spins' bands the same at every k-point. None of the orders that were searched is one."]}}